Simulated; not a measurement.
{"formula": "WO2F", "space_group": "C2/c", "property": "lattice thermal conductivity", "of": {"temperature_K": 600}, "method": {"name": "the phonons' Boltzmann equation with three-phonon, four-phonon and isotope scattering but none by spins, and wave-like tunnelling between branches, on forces from r²SCAN+U", "program": "The DFT code, phono3py 4.13 and FourPhonon 1.3, with our own scripts for the force constants", "known_error": "In our test of r²SCAN near 300 K on 7 crystals with such strongly damped phonons, it was typically a factor of 1.4 from the measured value, and mostly too low. None of those was a metal or a magnet, or held hydrogen."}, "notes": ["The crystal is taken as perfectly ordered, and any mixing of its elements on one kind of site, as in a solid solution, would usually lower the conductivity, and greatly if their masses differ widely.", "The conductivity is a mean over directions, for the perfect lattice as it is at 0 K, whether or not that survives to this temperature.", "The force constants were fitted to the forces in 78 randomly displaced supercells, with Born charges found by perturbation theory with PBEsol+U, on the crystal as relaxed in that, with a U of 6.2 eV on W.", "The forces are those of the antiferromagnetic state that was calculated, at 0 K. Heat that the spins carry is left out, and so is their scattering of phonons. That scattering would lower the lattice's part, above all where the spins are disordered. In our test at 300 K, MnF₂, MnO and MnTe, and NiO and Fe₂O₃ with a U, came out at 0.7 to 1.4 times their measured conductivities, but Cr₂O₃ at 3.4 times.", "The strongest bonds set the cubic forces' share, which says little of a loosely held atom.", "The carriers' medians are weighted by the heat that each mode carries, and that of the free path needn't be the product of the other two. These medians follow whichever modes still carry the heat, so more scattering can raise them.", "Branches are counted from the lowest at each wavevector.", "The phonons' mesh has 1,210 wavevectors, and a listed mode's share of the heat is that of all its equivalent wavevectors together. The modes nearest Γ also stand for the longer waves that the mesh misses, so their shares, and those of the lowest frequencies, depend on the mesh. The four-phonon rates are sampled at random, so the lifetime and share of a mode that is scattered mostly that way can be far off.", "Tunnelling between branches is in the conductivity, and is left out of the shares of the heat and of the medians.", "The heat capacity and the diffusivity too are the vibrations' alone.", "Wavevectors q are in the reciprocal axes of the conventional cell.", "The values leave out spin–orbit coupling.", "The remaining notes are on the crystal's structure and ground state.", "The gap in r²SCAN+U may be too narrow, but a U on Mo or W can also open a gap in a crystal that is really a metal.", "The magnetic orders were compared without spin–orbit coupling, which is strong on W, and can change which is lowest.", "r²SCAN+U can choose the wrong magnetic order, or give one to a crystal that really has none.", "A U can give moments to a compound with one d electron that really has none, as it does the metal SrVO₃, and VO₂, whose ions really pair."], "caution": "Some of these results are doubtful; see the notes after them.", "structure": {"cell": {"a": 9.743, "b": 5.394, "c": 5.4, "beta": 123.5}, "sites": [["W", "4c", 0.25, 0.25, 0], ["O", "8f", 0.2427, 0.0094, 0.7514], ["F", "4e", 0, 0.7282, 0.25]], "relaxed_in": "r²SCAN+U (U = 3 eV on W)", "starting_structure": "a calculated one from the Materials Project"}, "values": {"conductivity_W_per_m_K": 5.6, "conductivity_by_axis_W_per_m_K": {"a": 5.0, "b": 6.2, "c": 6.2}, "principal_conductivities_W_per_m_K": [4.5, 6.2, 6.2], "isotopically_pure_conductivity_W_per_m_K": 5.6, "conductivity_in_100_nm_grains_W_per_m_K": 5.3, "conductivity_by_axis_within_one_100_nm_grain_W_per_m_K": {"a": 4.8, "b": 5.8, "c": 5.8}, "frequency_below_which_heat_is_carried_in_100_nm_grains_cm-1": {"50%": 109, "90%": 370}, "percent_of_heat_by_the_lowest_three_branches_in_100_nm_grains": 53, "lattice_thermal_diffusivity_mm2_per_s": 2.2, "isochoric_heat_capacity_MJ_per_m3_K": 2.59, "heat_carriers": {"median_free_path_nm": 4.4, "median_speed_km_per_s": 4.3, "median_lifetime_ps": 0.81, "percent_of_heat_capacity_that_carries_half_the_heat": 7.0}, "frequency_below_which_heat_is_carried_cm-1": {"50%": 106, "90%": 360}, "percent_of_heat_by_frequency_cm-1": {"0 to 100": 45, "100 to 200": 32, "200 to 300": 9, "300 to 400": 7, "400 to 500": 2, "500 to 600": 2, "over 600": 4}, "percent_of_heat_by_branch": {"1": 25, "2": 17, "3": 12, "4": 11, "5": 5, "6": 4, "7 to 24": 26}, "modes_that_carry_the_most_heat": [{"branch": 1, "at": "q = (1/5, 1/11, 0)", "equivalent_wavevectors": 4, "frequency_cm-1": 37, "speed_km_per_s": 5.5, "lifetime_ps": 4.1, "percent_of_heat": 0.5}, {"branch": 1, "at": "q = (0, 1/11, 0)", "equivalent_wavevectors": 2, "frequency_cm-1": 11, "speed_km_per_s": 1.9, "lifetime_ps": 62, "percent_of_heat": 0.4}, {"branch": 2, "at": "q = (2/5, 1/11, 0)", "equivalent_wavevectors": 4, "frequency_cm-1": 52, "speed_km_per_s": 5.1, "lifetime_ps": 5.3, "percent_of_heat": 0.4}, {"branch": 2, "at": "q = (1/5, 0, 0)", "equivalent_wavevectors": 2, "frequency_cm-1": 18, "speed_km_per_s": 2.2, "lifetime_ps": 30, "percent_of_heat": 0.4}, {"branch": 1, "at": "q = (1/5, 1/11, 2/11)", "equivalent_wavevectors": 4, "frequency_cm-1": 55, "speed_km_per_s": 5.2, "lifetime_ps": 4.4, "percent_of_heat": 0.3}, {"branch": 1, "at": "q = (1/5, 2/11, 1/11)", "equivalent_wavevectors": 4, "frequency_cm-1": 52, "speed_km_per_s": 5.7, "lifetime_ps": 3.7, "percent_of_heat": 0.3}, {"branch": 2, "at": "q = (3/5, 1/11, −1/11)", "equivalent_wavevectors": 4, "frequency_cm-1": 80, "speed_km_per_s": 6.9, "lifetime_ps": 2.4, "percent_of_heat": 0.3}, {"branch": 1, "at": "q = (2/5, 2/11, −1/11)", "equivalent_wavevectors": 4, "frequency_cm-1": 52, "speed_km_per_s": 5.3, "lifetime_ps": 3.8, "percent_of_heat": 0.3}], "heat_capacity_weighted_anharmonic_linewidth_percent_of_frequency": 5.4, "cubic_forces_at_classical_thermal_displacements_percent_of_harmonic": 22, "four_phonon_percent_of_heat_carrying_phonons_scattering": 21, "tunnelling_percent_of_conductivity": 12}, "ground_state": {"method": "r²SCAN+U", "program": "dft", "energy_above_hull_meV_per_atom": 60, "magnetic_order": "antiferromagnetic"}, "notes_on_the_results": {"notes": ["Those differ slightly, which adds to the error of any difference between the runs, and can by itself fail a check.", "The direction of the lowest principal value lies 1° from the normal to b and c.", "The conductivity would be 37% higher without four-phonon scattering, and 8% lower in the relaxation-time approximation.", "The grains' walls are taken to scatter every phonon. The conductivity in grains includes 0.66 W/(m K) of tunnelling, which was calculated again with the walls' scattering added to the modes' widths. The values by axis within one grain include tunnelling.", "Tunnelling isn't calculated again for the mean values without four-phonon scattering and with one isotope of each element, but is held at 0.66 W/(m K).", "By the fitted force constants, the lowest optical mode at Γ is 33 cm⁻¹, with 70% of its kinetic energy on F and 30% on O; and the lowest mode of the waves that double the cell, at q = (1/2, 1/2, 1/2), is 36 cm⁻¹, with 70% of its kinetic energy on F and 30% on O. Under 40 cm⁻¹ the fit can be off by tens of cm⁻¹, and can hide a weak instability. A mode can be low because its atoms are heavy, so these shares needn't show which atom is held most loosely. But a separate calculation by frozen waves gave 21 cm⁻¹ for the lowest optical mode at Γ. So at least one of the two calculations is off there, and the conductivity may be too.", "At 600 K its phonons are strongly damped. Heat then also shifts their frequencies, which is left out, and can change the value by a third or more.", "In its harmonic spectrum, by frozen waves, a mode at Γ or on the zone's boundary is too soft, beside the calculation's noise, to be sure of its frequency or that it's real.", "The remaining notes are on the crystal's structure and ground state.", "The crystal lies 60 meV per atom above another structure of this formula, one from the Materials Project in space group Imm2.", "The lowest calculated mixture of competing phases rests on the fitted energy of W, with which that metal's compounds are usually off by 0.1 eV for each of its atoms, and seldom by over 0.3. Alloys and other metal-rich compounds of W are left out in r²SCAN+U, and one of them might lower the mixture."]}, "run_times": {"this_property": ["Drawing of randomly displaced supercells: 2 s on 4 vCPUs (Intel Xeon).", "r²SCAN+U single point, 67 runs (spin-polarised): from 45 s (64 atoms, 2×2×2 k-mesh) to 9.1 min (48 atoms, 18 k-points) on 4 vCPUs, summing to 2.7 h.", "r²SCAN+U single point, 12 runs (spin-polarised): from 20 s (48 atoms, 12 k-points) to 51 s (80 atoms, 6 k-points) on 16 vCPUs, summing to 6.5 min.", "r²SCAN+U single point, 10 runs (spin-polarised): from 4 s (64 atoms, 2×2×2 k-mesh) to 5 s (80 atoms, 12 k-points) on one H100 GPU, summing to 45 s.", "r²SCAN+U single point (80 atoms, 6 k-points, spin-polarised): 1.9 min on 16 vCPUs (Intel Xeon 6975P-C).", "PBEsol+U single point, 4 runs (16 atoms, spin-polarised): from 10 s (36 k-points) to 22 s (24 k-points, light settings) on 4 vCPUs, summing to 53 s.", "PBEsol+U search for the lowest filling of the orbitals, 2 runs (16 atoms, 12 k-points, spin-polarised, light settings): 7 to 29 s each on 4 vCPUs.", "PBEsol+U relaxation, 2 runs (16 atoms, spin-polarised): 36 s (150 k-points, 4 steps) and 38 s (36 k-points, 13 steps) on 4 vCPUs (Intel Xeon 6975P-C).", "PBEsol+U single point with band energies, 2 runs (16 atoms, 150 k-points, spin-polarised): 28 s (bands at 36 k-points) and 61 s (bands at 92 k-points) on 4 vCPUs (Intel Xeon).", "PBEsol+U DFPT permittivity and Born charges with their ground state (16 atoms, 75 k-points, further k-points of its own for the field's response, spin-polarised): 4.3 min on 4 vCPUs (Intel Xeon Platinum 8375C).", "phono3py and FourPhonon, phonon Boltzmann transport with three-phonon scattering and randomly sampled four-phonon processes, after a fit of force constants to given forces (8 atoms, 1,210 three-phonon q-points): 5.5 min on 16 vCPUs (AMD EPYC).", "Together these used 15 vCPU-hours and 45 s of an H100."]}}